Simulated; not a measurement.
{"formula": "C10H14N3NaO5S", "space_group": "P-1", "property": "effective masses", "method": {"name": "r²SCAN+rVV10 without spin–orbit coupling or phonons, as the bare bands' conductivity masses, averaged over each edge's carriers at 300 K", "program": "The DFT code and BoltzTraP2 26.3.1"}, "notes": ["A carrier's mass is the harmonic mean over directions.", "The distance to the next band is the least at one k-point, among the states within 0.1 eV of the edge.", "A density-of-states mass gives the effective density of states at 300 K, and can lie under the conductivity mass where a band isn't parabolic.", "Values are capped at 50 mₑ. A heavier mass is only rough, and the interpolation's noise can make it far too light.", "Coordinates of k are in the reciprocal axes of the conventional cell.", "The remaining notes are on the crystal's structure and ground state.", "The gap in r²SCAN+rVV10 is typically 20 to 30% too narrow, by our tests."], "caution": "Some of these results are doubtful; see the notes after them.", "values": {"electron_mass_mₑ": 9.6, "electron_masses_by_direction_mₑ": {"at 21° from [110]": 4.5, "at 20° from b": 16, "at 9° from the normal to the ab plane": 35}, "electron_mass_within_layers_mₑ": 11, "electron_density_of_states_mass_mₑ": 6.6, "effective_density_of_conduction_states_at_300_K_per_cm3": 4.3e+20, "conduction_bottom_at": "Γ", "distance_to_the_next_conduction_band_eV": 0.07, "hole_mass_mₑ": 19, "hole_masses_by_direction_mₑ": {"at 19° from [11−1]": 6.9, "at 31° from [1−11]": "over 50", "at 18° from the normal to the ac plane": "over 50"}, "hole_mass_within_layers_mₑ": 14, "hole_density_of_states_mass_mₑ": 13, "effective_density_of_valence_states_at_300_K_per_cm3": 1.2e+21, "valence_top_at": "zone-boundary point k = (0.5, 0, 0)", "distance_to_the_next_valence_band_eV": 0.03}, "structure": {"cell": {"a": 6.65, "b": 7.453, "c": 13.96, "alpha": 97.75, "beta": 93.67, "gamma": 112.21}, "sites": [["Na", "1a", 0, 0, 0], ["Na", "1c", 0, 0.5, 0], ["C", "2i", 0.0904, 0.2943, 0.4868], ["C", "2i", 0.1115, 0.156, 0.6394], ["C", "2i", 0.1714, 0.343, 0.4011], ["C", "2i", 0.192, 0.2127, 0.5496], ["C", "2i", 0.2637, 0.823, 0.2013], ["C", "2i", 0.294, 0.5536, 0.8187], ["C", "2i", 0.3599, 0.3149, 0.3763], ["C", "2i", 0.375, 0.1797, 0.5221], ["C", "2i", 0.3722, 0.6485, 0.731], ["C", "2i", 0.46, 0.2306, 0.437], ["O", "2i", 0.1367, 0.9463, 0.8503], ["O", "2i", 0.1352, 0.5819, 0.851], ["O", "2i", 0.2302, 0.3313, 0.0159], ["O", "2i", 0.3872, 0.4507, 0.8511], ["O", "2i", 0.4327, 0.3731, 0.2928], ["N", "2i", 0.0477, 0.8062, 0.3282], ["N", "2i", 0.1097, 0.8704, 0.2438], ["N", "2i", 0.3586, 0.7265, 0.2484], ["H", "2i", 0.0547, 0.683, 0.4939], ["H", "2i", 0.0303, 0.9432, 0.2092], ["H", "2i", 0.091, 0.4022, 0.3512], ["H", "2i", 0.1193, 0.8076, 0.8445], ["H", "2i", 0.192, 0.08, 0.6794], ["H", "2i", 0.2942, 0.0203, 0.8692], ["H", "2i", 0.2412, 0.575, 0.67], ["H", "2i", 0.2947, 0.3671, 0.956], ["H", "2i", 0.2918, 0.6745, 0.307], ["H", "2i", 0.3516, 0.3929, 0.0679], ["H", "2i", 0.3989, 0.8043, 0.747], ["H", "2i", 0.3973, 0.7961, 0.5816], ["H", "2i", 0.454, 0.1142, 0.5688], ["H", "2i", 0.4502, 0.6611, 0.2133], ["S", "2i", 0.3345, 0.8914, 0.0928]], "relaxed_in": "r²SCAN+rVV10", "starting_structure": "a measured one from the Crystallography Open Database"}, "ground_state": {"method": "r²SCAN+rVV10", "program": "dft", "energy_above_hull_meV_per_atom": 175, "magnetic_order": "none"}, "notes_on_the_results": {"notes": ["Holes, whose edge lies at the zone-boundary point k = (0.5, 0, 0): 6.89 mₑ at 19° from [11−1], 140 at 31° from [1−11] and 190 at 18° from the normal to the ac plane, with a harmonic mean of 19.0. Within the layers the mass runs from 7.36 mₑ at 12° from [11−1] to 180 at 11° from b, with a harmonic mean of 14.1, or 12.8 with the heavier counted as 50. Their density-of-states mass, with all bands and valleys, is 13.2 mₑ. At the edge's own wavevector, the next band lies 0.12 eV lower. Among the states within 0.1 eV of the edge, that vertical distance falls to about 0.03 eV."], "on_the_method": {"known_error": "We have no test on bands as narrow as its electrons' and holes', whose masses depend strongly on the functional, and whose real carriers often hop as small polarons."}}, "run_times": {"this_property": ["r²SCAN+rVV10 single point with band energies, 5 runs (68 atoms, 18 k-points): from 8 s (bands at 1 k-point) to 76 s (bands at 266 k-points) on 16 vCPUs (AMD EPYC), summing to 3.5 min.", "BoltzTraP2, band interpolation and Boltzmann transport (68 atoms, 6 bands, 284 irreducible k-points): 2 s on 4 vCPUs (AMD EPYC).", "Together these used 56 vCPU-minutes."]}}